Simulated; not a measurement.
{"formula": "K2Cd(CN)4", "space_group": "Fd-3m", "property": "the elastic constants, and the bulk, shear and Young's moduli", "method": {"name": "small strains, starting from the crystal as relaxed in MS2", "program": "VASP 6.6.1", "run_in": "MS2", "as_run": ["VASP strained the relaxed crystal, in MS2."], "in_general": "The cell is strained slightly along each independent direction, its atoms are relaxed, and the elastic constants are read from the stresses, in the ground state's own method and magnetic order. The moduli are Hill's means for a dense polycrystal at 0 K. They say how a perfect crystal gives at first, and nothing of when it yields or breaks. Our DFT code, VASP or ABINIT gives the forces and stresses, and our own scripts fit the constants to them. Outside our DFT code they also relax the atoms, and they correct VASP's stress for its cutoff."}, "notes": ["VASP strained the relaxed crystal, in MS2."], "values": {"bulk_modulus_in_GPa": 16, "shear_modulus_in_GPa": 3, "Young's_modulus_in_GPa": 9}, "structure": {"origin_choice": 2, "cell": {"a": 12.894}, "sites": [["K", "16c", 0, 0, 0], ["Cd", "8b", 0.375, 0.375, 0.375], ["C", "32e", 0.2761, 0.2761, 0.2761], ["N", "32e", 0.2241, 0.2241, 0.2241]], "relaxed_in": "MS2", "starting_structure": "a calculated one from the Materials Project"}, "notes_on_the_results": {"notes": ["Elastic constants in GPa (atoms relaxed under strains of about 1%): C₁₁ = 21.3, C₁₂ = 13.7, C₄₄ = 2.8.", "A polycrystal, by Hill's mean: bulk modulus 16.2 GPa, shear modulus 3.2 GPa, Young's modulus 8.9 GPa, Poisson's ratio 0.41."]}, "run_times": {"this_calculation": ["The learned potential PET-OMat, finite-difference Hessian to precondition DFT's relaxation, 3 runs (22 atoms): 10 to 13 s each on 4 vCPUs, summing to 34 s.", "VASP, MS2 relaxation in a fixed cell for the elastic constants, 3 runs (22 atoms, 4×4×4 k-mesh): from 6.6 min (2 steps) to 62 min (8 steps) on 16 vCPUs (AMD EPYC), summing to 2.2 h.", "Together these used 35 vCPU-hours."]}}